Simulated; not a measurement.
{"formula": "SnVO2", "space_group": "C2/m", "property": "magnetic ordering temperature, exchange couplings and magnons", "method": {"name": "r²SCAN linear response, with a classical Monte Carlo", "program": "The DFT code and UppASD 6.0.2"}, "notes": ["These values belong to the calculated collinear order, which may well not be the real one, and another order would have others.", "The spins are turned slightly, with all the electrons free to relax, and the energy is mapped on E = −Σ J e·e over pairs of unit vectors, so a positive J favours parallel spins.", "The response leaves out the U with which the crystal was relaxed.", "The Curie–Weiss temperature is much rougher than an ordering temperature, and can have the wrong sign where couplings compete.", "A coupling's neighbours are the number of such pairs that an atom of its first site has, on average.", "The values leave out spin–orbit coupling.", "The remaining notes are on the crystal's structure and ground state.", "r²SCAN+U can choose the wrong magnetic order, or give one to a crystal that really has none.", "With a U, an order of the d orbitals can distort a crystal far more than it really does."], "caution": "Some of these results are doubtful; see the notes after them.", "structure": {"cell": {"a": 5.453, "b": 3.03, "c": 6.817, "beta": 104.52}, "sites": [["Sn", "2a", 0, 0, 0], ["V", "2d", 0, 0.5, 0.5], ["O", "4i", 0.1127, 0, 0.3468]], "relaxed_in": "r²SCAN+U (U = 1 eV on V)", "starting_structure": "a calculated one from the Alexandria database"}, "values": {"neel_temperature_K": 70, "mean_field_temperature_K": 129, "curie_weiss_temperature_K": 10, "model_keeps_the_order": true, "magnon_bandwidth_meV": 50, "fastest_magnon_speed_km_per_s": 7.5, "slowest_magnon_speed_km_per_s": 2.8, "mean_spins_with_what_they_induce_μB": {"V": 1.89}, "chief_couplings": [{"pair": "V–V", "distance_Å": 3.03, "neighbours": 2, "spins": "parallel", "J_meV": 7.35}, {"pair": "V–V", "distance_Å": 3.12, "neighbours": 4, "spins": "opposed", "J_meV": -4.63}, {"pair": "V–V", "distance_Å": 5.3, "neighbours": 4, "spins": "opposed", "J_meV": 0.39}, {"pair": "V–V", "distance_Å": 5.45, "neighbours": 2, "spins": "parallel", "J_meV": 0.29}, {"pair": "V–V", "distance_Å": 6.06, "neighbours": 2, "spins": "parallel", "J_meV": 0.61}, {"pair": "V–V", "distance_Å": 6.85, "neighbours": 4, "spins": "opposed", "J_meV": 0.15}]}, "ground_state": {"method": "r²SCAN+U", "program": "dft", "energy_above_hull_meV_per_atom": 110, "magnetic_order": "antiferromagnetic", "kind_of_order_is_decided_in_this_method": false}, "notes_on_the_results": {"notes": ["An oxide or a halide without a gap is often a false metal, whose couplings can be far from the real crystal's.", "In this calculation it is a metal.", "All of one atom's couplings add up to: V +33.2 meV. In such a sum each counts as positive where it favours this order. The model fades them out between 12 and 24 Å, and each sum is of the faded ones, though the chief couplings are given whole. In the model, parallel spins lie 15 meV per spin above this order, with the structure held.", "In the model this order is stable against every small turn, so no spiral, canting or other order lies lower.", "In one direction its order has next to no stiffness, since its layers or chains are hardly coupled or since couplings cancel, and a lone layer or chain of such spins never quite orders. So the Monte Carlo's figure is only an estimate: the temperature at which the order spreads across the finite sample that was simulated, or across one of its layers. Whether and where the real crystal orders would depend on its anisotropy and on quantum fluctuations, which are left out.", "The magnons are from linear spin-wave theory without anisotropy. The higher magnons would be broadened by the electrons' spin flips.", "The response is on a k-mesh of 800 points, with a smearing of 0.1 eV.", "A metal's distant couplings converge slowly. In our test on 142 metals of up to 16 atoms, by the force theorem, a k-mesh 1.5 times as fine, with the couplings faded out by 36 Å, changed the mean-field temperature by a median 1%. It changed those stiffnesses and magnon speeds that we would give as values by a median 3%, and one in ten by over 14%, and it reversed the order's stability against small turns in 9 of the metals.", "The remaining notes are on the crystal's structure and ground state.", "The crystal's relaxation began in space group R-3m with 4 atoms in the primitive cell, and didn't keep that symmetry.", "The magnetic order is undecided, since the lowest states are too close to rank with confidence.", "The crystal comes out as a metal with its U, which suits insulators: a U favours moments, and an order of charges or orbitals that would open a gap can be missed."]}, "run_times": {"this_property": ["r²SCAN single point (8 atoms, 140 k-points, spin-polarised, light settings): 7 s on 4 vCPUs (AMD EPYC).", "r²SCAN single point with exchange couplings (8 atoms, 800 k-points, spin-polarised): 3.8 min on 8 vCPUs (Intel Xeon).", "UppASD, classical Heisenberg Monte Carlo temperature scan with the model's ground state and spin waves (2 spins and 1,060 couplings per cell, supercells of some thousands of spins): 6.9 min on 2 vCPUs (AMD EPYC).", "Together these used 45 vCPU-minutes."]}}